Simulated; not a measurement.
{"material": "amorphous Si₁₂Se₈₈", "nominal_atomic_percent": {"Se": 88.0, "Si": 12.0}, "how_its_cells_were_made": "A learned potential (a NEP) cooled 6 melts of about 100 atoms (starting temperature 1200 K) at 0.7 K/ps, under 0.3 GPa, and another, PET-MAD, annealed them. VASP, in r²SCAN+rVV10 without spin, then relaxed each glass's atoms and volume at 0 K. The melts were cooled under a load, which was chosen to bring six trial glasses near their measured densities. So fast a quench leaves more disorder than a real glass has, and the composition may really crystallise or unmix.", "cell": "Number 2 of 6. One cell's values scatter about the glass's.", "atoms_in_the_cell": {"Se": 88, "Si": 12}, "structure": {"method": "A learned potential's quench, last relaxed in r²SCAN+rVV10 by our DFT code.", "cubic_cell_side_angstrom": 14.617, "positions_angstrom": {"Se": [[13.27, 9.63, 1.0], [4.49, 1.74, 2.9], [2.79, 12.84, 3.3], [12.77, 3.7, 4.25], [4.04, 9.38, 7.83], [12.66, 14.43, 1.78], [0.27, 9.55, 12.9], [4.74, 13.14, 13.94], [14.09, 2.66, 7.71], [0.35, 6.22, 0.44], [3.39, 8.04, 13.52], [2.62, 0.97, 6.01], [11.83, 6.63, 2.14], [12.22, 10.47, 8.21], [11.33, 7.53, 13.09], [2.3, 0.61, 12.18], [6.72, 9.1, 11.59], [0.12, 5.46, 11.46], [14.3, 7.4, 10.21], [1.24, 2.08, 4.41], [10.1, 3.04, 11.32], [6.47, 5.45, 13.64], [4.17, 11.7, 10.81], [7.41, 0.39, 12.12], [3.38, 7.81, 6.12], [7.54, 14.37, 1.69], [10.36, 10.36, 11.5], [6.72, 5.52, 7.1], [13.81, 2.14, 13.63], [4.28, 12.65, 8.7], [3.25, 4.31, 7.42], [0.58, 7.99, 3.69], [10.65, 1.5, 9.65], [3.69, 4.73, 11.48], [11.34, 0.89, 3.48], [1.96, 9.1, 2.1], [7.5, 8.49, 9.4], [3.88, 5.82, 1.57], [13.31, 13.46, 9.58], [3.51, 11.23, 4.94], [4.79, 9.93, 3.44], [1.23, 11.49, 13.65], [1.87, 0.49, 1.03], [10.07, 13.38, 7.51], [2.02, 6.46, 7.35], [0.01, 11.41, 5.46], [5.77, 12.83, 1.43], [6.46, 4.84, 9.26], [10.38, 9.03, 4.34], [9.62, 9.55, 1.06], [5.91, 13.91, 5.0], [12.5, 10.29, 10.53], [12.47, 8.33, 7.22], [5.82, 2.14, 12.09], [8.4, 12.52, 8.99], [12.79, 0.8, 10.6], [4.45, 0.33, 9.43], [6.34, 9.92, 8.01], [1.69, 4.15, 10.33], [8.88, 6.58, 13.43], [4.85, 4.51, 5.84], [0.38, 13.2, 4.12], [10.6, 14.52, 13.52], [4.98, 2.29, 14.29], [11.2, 11.14, 4.74], [13.24, 4.9, 7.53], [7.95, 2.47, 4.23], [14.07, 5.37, 5.42], [8.71, 2.81, 0.11], [9.71, 12.56, 10.94], [10.99, 3.25, 0.61], [5.39, 1.61, 7.78], [6.45, 11.38, 11.48], [7.75, 1.95, 8.02], [9.46, 12.62, 5.38], [1.24, 9.05, 10.69], [14.01, 13.09, 13.46], [12.59, 0.17, 5.35], [6.6, 6.57, 3.73], [7.05, 8.15, 5.39], [7.0, 10.19, 4.17], [8.5, 6.12, 2.42], [1.26, 12.12, 7.4], [6.29, 8.75, 0.67], [8.76, 1.1, 6.09], [0.36, 14.17, 7.92], [4.86, 6.32, 10.25], [10.3, 7.96, 6.46]], "Si": [[0.63, 0.37, 13.72], [13.84, 2.11, 5.49], [6.56, 0.86, 3.43], [8.3, 7.7, 0.74], [3.56, 0.49, 14.1], [2.34, 7.26, 0.75], [11.45, 8.31, 0.55], [12.0, 1.25, 0.1], [5.12, 6.92, 14.59], [9.2, 1.58, 12.85], [13.86, 7.6, 1.88], [3.9, 0.09, 4.35]]}}, "density": {"method": "The volume that VASP's r²SCAN+rVV10 gave after the learned potential's quench.", "known_error": "It was about 4% under the measured density in 32 chalcogenide glasses and films.", "g_per_cm3": 3.87}, "thermal_conductivity": {"method": "Calculated by the harmonic theory of Allen and Feldman, in r²SCAN+rVV10 without spin, by our plane-wave PAW DFT code. That relaxed the cell's atoms again at its volume, to 0.003 eV/Å, and found its force constants by perturbation theory, at 300 eV and Γ. They were interpolated to 4×4×4 wavevectors, with the long-ranged forces of the Born charges. A mode's diffusivity sums its couplings to the others by the heat flux, and we gave that sum's delta function a Gaussian's standard deviation of 0.39 meV, which is four spacings of the lower half of the modes. The modes have Bose–Einstein statistics, and the structure is frozen at every temperature. Anharmonicity, the long free paths of sound waves, any electrons' heat and a film's interfaces are left out.", "known_error": "It usually reads low, and it failed its check on changes. For about 35 chalcogenide glasses and films at room temperature, it gave a median of about 0.75 of the measured value, and 0.6 to 1.15 for eight in ten. Most bulk selenides read about 0.7, as did Ge₂Sb₂Te₅, the best-measured film, while one laboratory's films and two Te-rich glasses mostly read high. It followed the changes among bulk Ge–Ga–Se glasses, but among like tellurides it did worse than assuming none. Other temperatures are unchecked, and many such glasses soften or crystallise below 600 K.", "at_300_k_w_per_m_k": 0.131, "along_x_y_and_z_at_300_k_w_per_m_k": [0.191, 0.0863, 0.115], "by_temperature_w_per_m_k": {"100 K": 0.117, "150 K": 0.124, "200 K": 0.127, "250 K": 0.129, "300 K": 0.131, "400 K": 0.132, "500 K": 0.133, "600 K": 0.133}}, "dielectric_response": {"method": "Perturbation theory in r²SCAN+rVV10 by our DFT code, on one shifted k-point, with the ions' part from the harmonic modes at Γ. One soft mode can dominate that part in a cell.", "known_error": "These weren't checked against measurements, and defect levels in a quenched cell's gap can inflate them. In 99 chalcogenide cells the electronic constant was a median 6% above that of a method in VASP, and the static one 9%.", "electronic_dielectric_constant": 6.31, "static_dielectric_constant": 8.63, "mean_born_charges_e": {"Se": -0.3, "Si": 2.23}}, "run_times": ["r²SCAN+rVV10 relaxation, perturbation theory with a field and Allen–Feldman sums in our DFT code (100 atoms): 1,112 s on 16 vCPUs (AMD EPYC)."]}